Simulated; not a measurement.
{"material": "amorphous Ti₃₄La₈Te₅₈ oxide", "family": "optical oxide films and glasses", "design": {"base": "Te", "second": "Ti", "second_percent": 34, "third": "La", "third_percent": 8, "fourth": null, "fourth_percent": 0}, "nominal_atomic_percent": {"La": 2.7, "O": 66.22, "Te": 19.59, "Ti": 11.49}, "method": "One cell of this glass, which learned potentials quenched from the melt and DFT then relaxed. One cell's values scatter about the glass's. Springs kept the hot anions from pairing. So fast a quench leaves more disorder than a real glass has, and the composition may really crystallise or unmix. VASP then calculated the cells in r²SCAN+rVV10 at one k-point, without spin. A cell counts as relaxed if no force is over 0.15 eV/Å. A learned potential proposes how the ions follow a strain or a field, and directions in which it slides are pinned. That can leave one cell's modulus a fifth too high. The moduli are Voigt's averages, an upper bound. Neighbours are counted within 1.32 times the cation's usual distance to its three nearest anions, and their means are over the cations. The mean bond length averages each kind of bond's median. The formation energy is from the elements' crystals and molecules, whose runs had their own cutoff and k-meshes, with no correction. The electrons' responses are plain r²SCAN's. The spectrum is of independent electrons on a finer mesh, with the empty bands raised by HSE06's shift. Tauc's line is fitted where α is 30,000 to 200,000 per cm, and no gap is given where it ends well below the cells' lowest transitions. The index is at 633 nm, from ε∞ in a finite field, with that spectrum's dispersion.", "check_against_measurements": {"summary": "Against measurements on dense films and bulk glasses of oxides and oxynitrides, this method's mean error, and its root-mean-square error in a change, were: density 1% low and 5% (45 cases); Young's modulus 18% low and 21% (29 cases); index 1% high and 3% (34 cases); dielectric constant κ 3% low and 37% (76 cases); Tauc gap 13% low and 23% (31 cases, and 1 with no value). Over amorphous materials of all sorts, they were 1% high and 2% for 50 bond lengths, and 1% high and 13% for 53 coordination numbers. No formation energy or thermal conductivity was compared.", "properties": {"density": {"bar": "met", "least_change_taken_as_resolved": "12%"}, "Young's modulus": {"bar": "missed, with an error in a change of 21% (23% among films), against a bar of 11% and 64% for predicting no change", "least_change_taken_as_resolved": "26%"}, "refractive index": {"bar": "missed, with an error in a change of 4.1% among films, against a bar of 3.5% and 19% for predicting no change", "least_change_taken_as_resolved": "7%"}, "dielectric constant κ": {"bar": "missed, with an error in a change of 37% (45% among films), against a bar of 15% and 90% for predicting no change", "least_change_taken_as_resolved": "57%"}, "Tauc gap": {"bar": "missed, with an error in a change of 23%, against a bar of 9% and 39% for predicting no change", "least_change_taken_as_resolved": "26%"}, "mean bond length": {"bar": "missed, with an error in a change of 2.7% among films, against a bar of 2% and 22% for predicting no change", "least_change_taken_as_resolved": "4%"}, "mean coordination number": {"bar": "missed, with an error in a change of 13% (15% among films), against a bar of 10% and 69% for predicting no change", "least_change_taken_as_resolved": "17%"}}}, "atoms_in_the_cell": {"La": 2, "O": 67, "Te": 20, "Ti": 12}, "density_g_per_cm3": 4.793, "youngs_modulus_gpa": 52.55, "mean_coordination": 4.706, "mean_bond_length_angstrom": 1.991, "formation_energy_ev_per_atom": -2.028, "static_dielectric_constant": 23.075, "refractive_index": 2.154, "tauc_gap_ev": 3.765, "bulk_modulus_gpa": 33.675, "shear_modulus_gpa": 21.191, "electronic_dielectric_constant": 4.381, "hse06_gap_between_levels_at_gamma_ev": 3.955, "failures": [], "structure_from_the_learned_potential": {"cubic_cell_side_angstrom": 11.474, "positions_angstrom": {"La": [[2.736, 1.578, 3.021], [6.546, 1.592, 2.745]], "O": [[10.995, 9.806, 7.425], [6.089, 10.607, 10.963], [4.87, 9.63, 8.687], [6.156, 1.424, 0.33], [1.068, 2.967, 10.359], [10.539, 5.493, 9.964], [2.152, 7.075, 4.17], [10.982, 1.006, 8.549], [6.184, 2.773, 8.887], [5.931, 7.732, 6.962], [7.728, 9.139, 2.708], [4.608, 4.424, 1.245], [1.912, 10.811, 8.275], [10.949, 3.992, 3.27], [0.03, 3.762, 7.868], [3.458, 9.144, 2.957], [1.356, 8.427, 6.212], [10.363, 0.062, 4.151], [11.123, 6.326, 4.942], [3.381, 6.486, 6.498], [8.172, 4.147, 10.208], [7.336, 3.668, 1.759], [2.513, 2.034, 5.469], [8.809, 7.709, 0.65], [8.404, 1.355, 10.192], [11.224, 2.335, 5.529], [3.821, 9.391, 5.448], [0.037, 6.457, 2.078], [7.191, 2.723, 4.861], [6.026, 5.283, 6.929], [4.297, 0.04, 1.801], [10.275, 10.139, 2.068], [9.157, 0.28, 6.599], [4.006, 1.106, 9.783], [3.664, 10.23, 11.156], [0.614, 6.471, 7.633], [6.288, 10.126, 5.992], [4.753, 3.068, 3.571], [4.477, 0.438, 4.605], [6.133, 5.21, 4.428], [8.939, 6.422, 7.789], [8.238, 6.96, 5.327], [10.019, 8.141, 9.742], [3.735, 4.044, 7.605], [0.15, 10.073, 10.135], [3.155, 1.965, 0.621], [8.972, 10.278, 11.056], [0.769, 8.972, 3.297], [7.684, 0.042, 4.293], [2.906, 6.353, 1.668], [5.653, 7.783, 4.208], [8.51, 9.119, 7.345], [3.836, 3.787, 10.092], [1.815, 8.564, 0.866], [9.498, 9.166, 4.758], [1.583, 4.59, 5.781], [7.224, 11.089, 8.13], [2.331, 3.891, 2.664], [1.573, 11.154, 1.72], [6.977, 8.428, 9.531], [0.33, 1.522, 2.818], [4.716, 1.468, 7.092], [5.877, 8.46, 1.038], [2.101, 1.967, 7.997], [1.666, 10.938, 4.507], [8.157, 0.294, 1.663], [6.744, 6.055, 0.243]], "Te": [[1.181, 0.996, 9.412], [10.347, 2.056, 3.879], [10.31, 5.734, 3.362], [9.459, 10.811, 8.255], [5.125, 9.633, 4.087], [8.081, 2.762, 8.988], [2.542, 3.632, 11.453], [4.441, 5.775, 7.863], [5.28, 8.875, 10.499], [7.268, 7.456, 1.785], [6.375, 4.206, 0.262], [0.638, 5.127, 8.975], [0.96, 9.234, 8.58], [5.581, 3.584, 5.26], [8.862, 6.59, 9.632], [3.372, 0.453, 6.18], [3.74, 5.09, 2.844], [9.629, 7.93, 6.265], [7.19, 0.369, 6.21], [10.302, 9.052, 0.093]], "Ti": [[6.432, 9.261, 7.855], [2.078, 9.114, 4.71], [2.908, 9.995, 1.35], [4.597, 0.509, 11.472], [4.34, 2.47, 8.685], [1.161, 3.017, 6.472], [6.456, 6.731, 5.522], [0.293, 10.809, 3.068], [8.908, 10.281, 3.44], [7.688, 0.127, 11.455], [1.582, 7.469, 2.289], [1.536, 6.461, 5.841]]}}, "structure_relaxed_by_dft": {"cubic_cell_side_angstrom": 11.575, "positions_angstrom": {"La": [[2.779, 1.599, 3.047], [6.559, 1.498, 2.729]], "O": [[11.025, 9.865, 7.428], [6.107, 10.737, 11.045], [4.904, 9.723, 8.764], [6.163, 1.437, 0.303], [1.133, 2.944, 10.419], [10.632, 5.495, 9.966], [2.17, 7.164, 4.261], [11.107, 1.031, 8.581], [6.159, 2.821, 8.925], [5.978, 7.801, 7.027], [7.829, 9.265, 2.771], [4.648, 4.544, 1.23], [1.855, 10.9, 8.257], [11.08, 4.025, 3.454], [0.146, 3.803, 7.932], [3.512, 9.236, 3.01], [1.383, 8.521, 6.304], [10.511, 0.06, 4.287], [11.235, 6.406, 5.022], [3.376, 6.544, 6.634], [8.182, 4.273, 10.041], [7.317, 3.618, 1.791], [2.591, 2.067, 5.511], [8.912, 7.857, 0.667], [8.393, 1.479, 10.223], [11.416, 2.33, 5.648], [3.875, 9.457, 5.499], [0.082, 6.503, 2.196], [7.235, 2.685, 4.819], [5.999, 5.34, 6.958], [4.345, 0.081, 1.837], [10.385, 10.259, 2.22], [9.196, 0.231, 6.61], [4.029, 1.106, 9.868], [3.667, 10.361, 11.311], [0.615, 6.49, 7.677], [6.349, 10.203, 6.032], [4.818, 3.094, 3.552], [4.526, 0.45, 4.641], [6.233, 5.238, 4.475], [8.909, 6.478, 7.929], [8.28, 7.025, 5.443], [10.098, 8.142, 9.839], [3.734, 4.05, 7.641], [0.073, 10.132, 10.11], [3.206, 2.002, 0.625], [9.005, 10.413, 11.041], [0.818, 9.084, 3.375], [7.787, 0.008, 4.329], [2.926, 6.431, 1.747], [5.693, 7.835, 4.271], [8.57, 9.186, 7.416], [3.843, 3.788, 10.146], [1.838, 8.663, 0.952], [9.621, 9.177, 4.877], [1.622, 4.645, 5.803], [7.305, 11.168, 8.153], [2.392, 3.922, 2.672], [1.608, 11.278, 1.782], [6.995, 8.531, 9.617], [0.357, 1.525, 2.941], [4.754, 1.463, 7.143], [6.029, 8.573, 1.007], [2.179, 1.959, 8.066], [1.727, 11.043, 4.585], [8.227, 0.383, 1.551], [6.883, 6.073, 0.354]], "Te": [[1.181, 0.979, 9.429], [10.498, 2.043, 4.032], [10.447, 5.764, 3.457], [9.474, 10.866, 8.258], [5.167, 9.674, 4.142], [8.043, 2.803, 8.94], [2.56, 3.631, 11.504], [4.447, 5.757, 7.947], [5.362, 9.004, 10.597], [7.403, 7.604, 1.817], [6.404, 4.266, 0.325], [0.674, 5.19, 9.035], [0.918, 9.317, 8.543], [5.662, 3.588, 5.225], [8.946, 6.539, 9.766], [3.424, 0.472, 6.207], [3.773, 5.136, 2.854], [9.681, 7.941, 6.385], [7.24, 0.336, 6.214], [10.333, 9.188, 11.511]], "Ti": [[6.445, 9.33, 7.919], [2.109, 9.222, 4.796], [2.929, 10.1, 1.402], [4.587, 0.527, 11.572], [4.317, 2.448, 8.731], [1.263, 3.068, 6.532], [6.487, 6.773, 5.596], [0.312, 10.926, 3.134], [9.065, 10.311, 3.583], [7.715, 0.217, 11.479], [1.603, 7.559, 2.375], [1.576, 6.519, 5.914]]}}, "run_times": ["melt and quench on the learned potential PET-MAD-S 1.6 (with VASP's single points, to correct its pressure), 6 runs (100 to 103 atoms): 4,311 to 7,974 s each on 4 vCPUs (AMD EPYC, Intel Xeon).", "r²SCAN+rVV10 relaxation in VASP, 6 runs (100 to 103 atoms): 629 to 5,669 s each on 16 vCPUs (AMD EPYC, Intel Xeon).", "r²SCAN response to a field in VASP, 4 runs (100 to 101 atoms): 2,897 to 5,255 s each on 16 vCPUs (AMD EPYC).", "r²SCAN+rVV10 force constants in VASP, 4 runs (100 to 101 atoms): 569 to 1,123 s each on 16 vCPUs (AMD EPYC).", "r²SCAN+rVV10 elastic constants in VASP, 6 runs (100 to 103 atoms): 907 to 2,845 s each on 16 vCPUs (AMD EPYC).", "HSE06 levels in VASP, 4 runs (100 to 101 atoms): 261 to 485 s each on 16 vCPUs (AMD EPYC).", "r²SCAN optical spectrum in VASP, 4 runs (100 to 101 atoms): 922 to 1,351 s each on 16 vCPUs (AMD EPYC)."]}